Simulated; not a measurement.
{"formula": "CaLa2Pd", "space_group": "Cmcm", "property": "electric field gradients and quadrupole couplings", "method": {"name": "r²SCAN", "program": "our DFT code", "known_error": "In our tests on 74 crystals, none a known magnet or with a U, 83 quadrupole couplings lay typically 10% from the measured ones, but small ones can be far off, and in four salts with nearly degenerate d orbitals Fe's Mössbauer splittings were mostly 1.6 to 3 times too large."}, "notes": ["The gradients are for atoms at rest. Vzz is the tensor's principal value of largest size. A coupling is the size of eQVzz/h, for the isotope's tabulated quadrupole moment Q (Stone, IAEA, INDC(NDS)-0833, 2021).", "The gradient at Pd is what is left of large parts that cancel. In our repeats of gradients over 0.3 × 10²¹ V/m² that passed our other checks, our DFT code's and VASP's sizes differed by over a quarter at 3 of 36 sites of Pd and 12 of 55 of Pt.", "The gradients are those of the magnetic state, whose order, uneven filling of the orbitals or slight distortion can give a site a gradient or an asymmetry that the structure's symmetry forbids. Where it makes a site's atoms differ, the largest is given. An NQR line leaves out the hyperfine field of that order, which would split it.", "The remaining notes are on the crystal's structure and ground state.", "r²SCAN can give a metal moments that are too large, or that the real one lacks, and can choose the wrong order."], "caution": "Some of these results are doubtful; see the notes after them.", "values": {"sites": {"Ca": {"Vzz_1e21_V_per_m2": 1.87, "asymmetry": 0.06, "isotope": "43Ca", "quadrupole_coupling_size_MHz": 1.85, "highest_NQR_line_MHz": 0.396}, "La": {"Vzz_1e21_V_per_m2": 6.98, "asymmetry": 0.89, "Vzz_axis": "at 73° to its shortest bond (to Pd)", "isotope": "139La", "quadrupole_coupling_size_MHz": 34.8, "highest_NQR_line_MHz": 6.82}, "Pd": {"Vzz_1e21_V_per_m2": 8.13, "asymmetry": 0.92, "isotope": "105Pd", "quadrupole_coupling_size_MHz": 130, "highest_NQR_line_MHz": 34.8}}}, "structure": {"cell": {"a": 4.058, "b": 12.731, "c": 10.075}, "sites": [["Ca", "4c", 0, 0.0814, 0.25], ["La", "8f", 0, 0.3584, 0.0643], ["Pd", "4c", 0, 0.7699, 0.25]], "relaxed_in": "r²SCAN", "starting_structure": "a calculated one from the Alexandria database"}, "ground_state": {"method": "r²SCAN", "program": "our DFT code", "energy_above_hull_meV_per_atom": 55, "magnetic_order": "ferromagnetic", "kind_of_order_is_decided_in_this_method": false}, "notes_on_the_results": {"notes": ["At Ca and Pd, a coarser mesh of k-points may change the gradient by up to a quarter, or by 0.04 × 10²¹ V/m² where it is small.", "Where the asymmetry is near 1, Vzz's sign and axis say little."]}, "run_times": {"this_property": ["Our DFT code, r²SCAN single point with electric field gradients, 2 runs (8 atoms, spin-polarised): 41 s (800 k-points) and 1.9 min (1,680 k-points) on 16 vCPUs."]}}